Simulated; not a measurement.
{"material": "amorphous SiO₂/largely crystalline HfO₂ with an oxide layer of 75% P and 25% Ta", "family": "dipole layers between amorphous silica and largely crystalline hafnia", "design": {"dopant": "Ta", "codopant": "P", "share": 75}, "added_cations_1e14_per_cm2": {"P": 5.44, "Ta": 1.81}, "method": "Learned potentials made this structure. NEP89 quenched the two films, and PET-MAD relaxed them, and then, with every mass set to 25 u, melted the middle of the stack at 5000 K, held it at 3200 K for 4.5 ps, cooled it to 1400 K in 9 ps and then to 100 K, and relaxed it. r²SCAN at 500 eV (PAW, Γ point, dipole correction) then relaxed it for up to 12 steps, towards 0.12 eV/Å. Atoms tagged 0 stayed where the potentials put them, and those tagged 2 moved as one body. The undoped stacks' and crystalline oxides' values were calculated beforehand in the DFT code, with the same PAW files. A threshold shift is the vacuum step of a blank, which is the same stack with a layer of HfO₂, less this stack's. In trials with P alone, no chain of bonds joined the silica to the hafnia in 3 of 16 cells. The shift of such a cell is that of two separate faces with the oxide between them, and not of a bonded gate stack.", "check_against_measurements": "This method missed its check: for six elements, differences between mean shifts were 0.32 V off, where 0.25 was allowed and predicting no change gives 0.44. That supports a large change's direction, and not its size. The other quantities are unchecked.", "limits": "There is no silicon channel, gate metal or fixed charge, and the layer was put at the interface by hand. The potentials have no explicit long-range electrostatics. PET-MAD's energies favour large dipoles more than r²SCAN's do, so it probably exaggerates differences between layers. The slab's free faces can set its gap. The melt's height is fixed by an assumed volume for each oxide, which the added thickness mostly repeats.", "note": "This is one small glass. Its step scatters from glass to glass by 0.6 to 1.2 V, depending on the layer, so only the mean of many is a prediction. A state's shares are as the DFT code divides it among the atoms, and another division would give other shares.", "zero_of_the_shifts": "The blank only adds HfO₂ to HfO₂, which should shift nothing, yet its vacuum step lies 0.26 ± 0.05 V from that of the stack with no layer, for an unknown cause. So the zero of these shifts is unsure by about that much, and those from the blank were mostly more negative than the measured ones.", "r2SCAN": {"vacuum_step_hafnia_less_silica_eV": -2.56, "slab_gap_eV": 3.366, "highest_filled_state_shares": {"Si": 0.05, "O": 0.95, "Hf": 0.0, "P": 0.0, "Ta": 0.0}, "lowest_empty_state_shares": {"Si": 0.0, "O": 0.41, "Hf": 0.55, "P": 0.0, "Ta": 0.04}, "threshold_shift_V": 1.939, "largest_force_left_eV_per_angstrom": 0.08, "dopants": {"P": {"effective_coordination_number": 3.92, "oxygen_bond_angstrom": 1.535, "share_of_its_oxygens_on_Si": 0.32, "share_of_its_oxygens_on_Hf": 0.55}, "Ta": {"effective_coordination_number": 4.56, "oxygen_bond_angstrom": 1.904, "share_of_its_oxygens_on_Si": 0.0, "share_of_its_oxygens_on_Hf": 1.0}}, "Si_O_Si_bridges": 45, "oxygens_on_one_Si": 8, "O_O_bonds": 0}, "structure_from_the_learned_potentials": {"cell_angstrom": [10.5, 10.5, 31.0], "elements": "Si O O Si Si O O O O Si O O O Si O Si O Si O O O O Si O Si Si Si Si O O Si O O O Si Si Si Si O O O O Si O O O Si O O O O O O O O Si O O O O O O O O O Si O Si O Si O Si O O O Hf O O Hf O Hf Hf Hf O O Hf Hf O Hf O O O Hf O Hf O O O O O Hf Hf O O Hf O Hf O O O O O O Hf Hf O O Hf O O O O O Hf O Hf O O O Hf O Hf O O O Hf Hf O O Hf O O O O O P O O Ta O P O O P P O O O O P O O O O O O P O Ta O O O", "tags": "0111101011101010110111000111001100110100100001010011111111011110001000012122112121212112222112111121222122111121111221221211222222122112121121211111111111111111111111111111", "positions_angstrom": [[6.169, 8.598, 8.872], [9.914, 10.315, 12.424], [9.827, 3.094, 10.136], [8.624, 0.457, 11.761], [7.42, 7.365, 12.686], [3.147, 6.063, 7.113], [1.131, 6.57, 12.078], [7.966, 6.501, 6.37], [5.247, 8.242, 10.131], [5.641, 0.333, 12.0], [5.94, 1.33, 13.29], [3.481, 0.656, 8.533], [7.224, 5.831, 12.994], [1.668, 5.991, 7.803], [5.96, 8.053, 12.612], [1.436, 3.488, 6.504], [1.749, 4.292, 13.853], [2.111, 2.701, 13.786], [7.749, 8.847, 9.064], [7.803, 7.292, 16.456], [5.246, 0.985, 10.583], [1.71, 9.579, 12.999], [9.06, 3.06, 6.85], [9.16, 4.525, 7.494], [2.323, 1.757, 8.72], [9.392, 4.361, 11.007], [6.409, 4.704, 11.954], [0.753, 6.796, 10.485], [2.502, 4.258, 5.491], [5.231, 5.897, 5.713], [8.867, 7.89, 9.812], [7.771, 4.408, 11.016], [0.892, 1.212, 9.242], [1.892, 6.64, 9.283], [4.975, 7.416, 11.477], [1.25, 4.969, 12.45], [6.396, 6.218, 6.857], [0.552, 0.086, 13.656], [6.425, 4.864, 7.794], [9.197, 1.808, 7.883], [7.69, 2.003, 14.968], [5.918, 7.503, 7.713], [6.14, 3.351, 7.217], [2.119, 2.193, 7.168], [5.834, 2.175, 8.287], [3.062, 2.713, 9.85], [3.899, 4.96, 6.14], [4.321, 10.109, 12.571], [10.445, 3.09, 5.909], [4.702, 3.563, 6.468], [5.815, 8.274, 15.314], [3.22, 2.441, 12.634], [10.251, 5.53, 10.298], [10.234, 4.312, 12.408], [5.459, 5.924, 11.253], [3.555, 3.351, 11.289], [5.144, 3.636, 11.404], [8.939, 0.684, 10.201], [7.493, 2.953, 6.335], [3.477, 7.761, 12.004], [8.23, 7.555, 11.295], [10.429, 8.2, 10.247], [2.451, 4.558, 11.415], [9.209, 6.753, 8.701], [0.376, 6.528, 6.882], [5.028, 0.92, 8.951], [9.872, 10.418, 14.818], [9.854, 1.72, 9.365], [5.696, 10.062, 8.451], [9.309, 6.097, 7.252], [1.32, 4.409, 7.864], [3.205, 9.02, 13.001], [7.41, 10.125, 23.691], [9.229, 0.929, 21.07], [2.156, 2.39, 25.457], [5.661, 3.761, 23.982], [0.385, 9.279, 19.925], [1.725, 0.789, 21.39], [3.912, 6.345, 25.084], [2.17, 8.666, 21.965], [2.16, 3.76, 23.984], [8.913, 0.821, 16.166], [9.16, 9.011, 23.984], [7.072, 6.018, 19.965], [5.663, 5.2, 25.508], [7.482, 1.971, 21.409], [0.445, 7.684, 21.344], [7.409, 7.599, 23.5], [0.412, 6.346, 25.084], [0.407, 7.598, 23.5], [9.16, 7.641, 25.458], [3.782, 9.97, 20.366], [1.953, 0.166, 19.358], [5.662, 10.45, 25.507], [2.261, 4.648, 19.965], [7.162, 3.23, 19.733], [9.576, 5.212, 17.992], [9.021, 3.29, 21.922], [2.157, 7.64, 25.46], [5.556, 1.135, 21.327], [2.159, 9.01, 23.986], [7.412, 6.346, 25.084], [3.905, 7.598, 23.501], [0.524, 1.663, 19.288], [0.41, 1.097, 25.082], [0.41, 10.124, 23.694], [0.263, 2.341, 21.306], [9.372, 6.439, 21.417], [3.597, 1.79, 19.633], [1.81, 4.261, 18.074], [0.406, 2.348, 23.498], [4.234, 4.434, 19.453], [1.92, 6.486, 20.602], [8.037, 6.257, 18.17], [7.696, 7.475, 21.398], [9.16, 10.449, 25.508], [3.904, 2.348, 23.498], [3.551, 1.524, 21.61], [0.412, 4.875, 23.695], [2.161, 10.449, 25.508], [2.311, 3.359, 21.694], [5.658, 2.391, 25.453], [5.795, 8.632, 21.816], [3.965, 8.003, 21.273], [2.163, 5.198, 25.509], [3.911, 1.097, 25.082], [9.157, 2.391, 25.454], [3.91, 4.874, 23.694], [5.658, 7.641, 25.456], [9.16, 3.762, 23.982], [5.85, 3.586, 21.886], [7.411, 1.098, 25.081], [3.91, 10.124, 23.694], [0.336, 1.929, 16.481], [2.43, 0.996, 17.477], [5.66, 9.012, 23.983], [5.278, 0.617, 19.284], [7.406, 2.35, 23.497], [7.262, 0.355, 19.741], [0.094, 3.421, 18.177], [9.161, 5.2, 25.508], [9.052, 8.937, 21.776], [7.411, 4.877, 23.692], [4.009, 7.519, 16.797], [0.884, 1.696, 13.452], [1.774, 1.28, 16.152], [7.582, 9.751, 15.959], [8.274, 1.901, 12.532], [5.65, 4.834, 20.512], [3.519, 8.508, 14.562], [4.433, 7.479, 15.26], [8.495, 2.577, 17.651], [4.496, 6.126, 14.749], [7.157, 2.25, 13.565], [7.121, 3.09, 18.151], [1.677, 0.068, 15.266], [4.338, 7.54, 19.239], [2.571, 2.374, 15.356], [4.941, 9.598, 17.929], [7.364, 8.358, 15.453], [6.024, 2.07, 17.87], [4.881, 6.137, 21.499], [7.164, 10.204, 11.831], [0.312, 3.992, 20.125], [6.691, 3.657, 13.358], [2.498, 8.934, 18.217], [3.922, 8.446, 18.08], [8.034, 8.091, 14.084], [9.009, 9.94, 19.678], [8.229, 8.167, 19.389], [6.883, 4.538, 17.691], [9.33, 10.376, 17.932]]}, "structure_after_r2SCAN": {"cell_angstrom": [10.5, 10.5, 31.0], "elements": "Si O O Si Si O O O O Si O O O Si O Si O Si O O O O Si O Si Si Si Si O O Si O O O Si Si Si Si O O O O Si O O O Si O O O O O O O O Si O O O O O O O O O Si O Si O Si O Si O O O Hf O O Hf O Hf Hf Hf O O Hf Hf O Hf O O O Hf O Hf O O O O O Hf Hf O O Hf O Hf O O O O O O Hf Hf O O Hf O O O O O Hf O Hf O O O Hf O Hf O O O Hf Hf O O Hf O O O O O P O O Ta O P O O P P O O O O P O O O O O O P O Ta O O O", "tags": "0111101011101010110111000111001100110100100001010011111111011110001000012122112121212112222112111121222122111121111221221211222222122112121121211111111111111111111111111111", "positions_angstrom": [[6.169, 8.598, 8.872], [9.901, 10.267, 12.338], [9.863, 3.08, 10.149], [8.599, 0.42, 11.711], [7.423, 7.32, 12.648], [3.147, 6.063, 7.113], [1.139, 6.551, 12.08], [7.966, 6.501, 6.37], [5.242, 8.244, 10.119], [5.627, 0.302, 11.982], [5.94, 1.282, 13.284], [3.481, 0.656, 8.533], [7.24, 5.79, 12.977], [1.668, 5.991, 7.803], [5.958, 7.996, 12.582], [1.436, 3.488, 6.504], [1.757, 4.228, 13.831], [2.131, 2.643, 13.706], [7.749, 8.847, 9.064], [7.737, 7.184, 16.374], [5.227, 0.988, 10.586], [1.705, 9.51, 12.869], [9.06, 3.06, 6.85], [9.16, 4.525, 7.494], [2.323, 1.757, 8.72], [9.408, 4.348, 11.002], [6.434, 4.674, 11.929], [0.755, 6.792, 10.484], [2.502, 4.258, 5.491], [5.231, 5.897, 5.713], [8.871, 7.889, 9.798], [7.79, 4.366, 10.998], [0.892, 1.212, 9.242], [1.892, 6.64, 9.283], [4.991, 7.366, 11.428], [1.263, 4.946, 12.438], [6.396, 6.218, 6.857], [0.566, 0.025, 13.533], [6.425, 4.864, 7.794], [9.197, 1.808, 7.883], [7.713, 1.934, 14.939], [5.918, 7.503, 7.713], [6.14, 3.351, 7.217], [2.119, 2.193, 7.168], [5.834, 2.175, 8.287], [3.077, 2.741, 9.81], [3.899, 4.96, 6.14], [4.323, 10.049, 12.556], [10.445, 3.09, 5.909], [4.702, 3.563, 6.468], [5.806, 8.283, 15.212], [3.236, 2.394, 12.56], [10.258, 5.524, 10.298], [10.24, 4.303, 12.409], [5.523, 5.899, 11.176], [3.573, 3.348, 11.253], [5.157, 3.628, 11.403], [8.909, 0.684, 10.163], [7.493, 2.953, 6.335], [3.484, 7.691, 11.932], [8.238, 7.529, 11.274], [10.429, 8.196, 10.248], [2.475, 4.554, 11.414], [9.209, 6.753, 8.701], [0.376, 6.528, 6.882], [5.028, 0.92, 8.951], [9.896, 10.351, 14.712], [9.854, 1.72, 9.365], [5.696, 10.062, 8.451], [9.309, 6.097, 7.252], [1.32, 4.409, 7.864], [3.198, 8.948, 12.919], [7.585, 9.905, 23.553], [9.405, 0.74, 20.921], [2.331, 2.17, 25.319], [5.835, 3.541, 23.844], [0.547, 9.1, 19.785], [1.898, 0.602, 21.249], [4.087, 6.125, 24.946], [2.338, 8.468, 21.83], [2.335, 3.54, 23.846], [8.965, 0.722, 16.076], [9.334, 8.791, 23.846], [7.216, 5.836, 19.844], [5.838, 4.979, 25.37], [7.652, 1.758, 21.27], [0.619, 7.514, 21.198], [7.583, 7.379, 23.362], [0.587, 6.126, 24.946], [0.582, 7.378, 23.362], [9.335, 7.421, 25.319], [3.956, 9.76, 20.235], [2.106, -0.0, 19.202], [5.836, 10.23, 25.369], [2.419, 4.484, 19.81], [7.308, 3.04, 19.619], [9.673, 5.079, 17.859], [9.188, 3.083, 21.782], [2.332, 7.42, 25.321], [5.718, 0.952, 21.173], [2.334, 8.79, 23.848], [7.586, 6.126, 24.945], [4.08, 7.378, 23.363], [0.694, 1.514, 19.155], [0.585, 0.877, 24.944], [0.585, 9.904, 23.556], [0.438, 2.162, 21.151], [9.554, 6.256, 21.287], [3.755, 1.557, 19.47], [1.943, 4.133, 17.928], [0.581, 2.128, 23.36], [4.383, 4.177, 19.315], [2.079, 6.321, 20.432], [8.118, 6.094, 18.022], [7.879, 7.272, 21.256], [9.335, 10.229, 25.37], [4.078, 2.128, 23.36], [3.719, 1.344, 21.452], [0.586, 4.655, 23.556], [2.336, 10.228, 25.37], [2.488, 3.174, 21.545], [5.832, 2.171, 25.315], [5.962, 8.404, 21.68], [4.124, 7.808, 21.116], [2.338, 4.978, 25.371], [4.085, 0.877, 24.944], [9.332, 2.171, 25.315], [4.085, 4.654, 23.556], [5.832, 7.421, 25.318], [9.335, 3.542, 23.844], [6.0, 3.399, 21.755], [7.586, 0.878, 24.942], [4.084, 9.904, 23.556], [0.426, 1.818, 16.386], [2.53, 0.821, 17.323], [5.834, 8.792, 23.845], [5.447, 0.392, 19.141], [7.58, 2.13, 23.359], [7.419, 0.143, 19.617], [0.226, 3.306, 18.037], [9.336, 4.98, 25.37], [9.223, 8.744, 21.645], [7.586, 4.657, 23.554], [4.078, 7.332, 16.652], [0.902, 1.639, 13.362], [1.842, 1.151, 16.023], [7.624, 9.662, 15.951], [8.272, 1.852, 12.504], [5.795, 4.621, 20.358], [3.491, 8.388, 14.473], [4.482, 7.392, 15.105], [8.631, 2.446, 17.551], [4.629, 6.063, 14.55], [7.162, 2.201, 13.541], [7.244, 2.918, 18.041], [1.703, -0.045, 15.128], [4.467, 7.32, 19.082], [2.636, 2.253, 15.247], [5.082, 9.379, 17.794], [7.354, 8.294, 15.395], [6.182, 1.869, 17.752], [4.986, 5.914, 21.331], [7.145, 10.166, 11.798], [0.477, 3.835, 19.995], [6.712, 3.611, 13.343], [2.632, 8.758, 18.1], [4.043, 8.245, 17.938], [8.046, 8.056, 14.038], [9.177, 9.749, 19.537], [8.406, 7.967, 19.249], [6.961, 4.362, 17.6], [9.488, 10.238, 17.813]]}, "run_times": ["melt and quench of 2 cells with the learned potential PET-MAD, 64 runs (172 atoms): 2,113 to 5,304 s each on 4 vCPUs (AMD EPYC, Intel Xeon).", "r²SCAN relaxation, 128 runs (172 atoms): 117 to 1,075 s each on 16 vCPUs (AMD EPYC, Intel Xeon).", "HSE06 single point, 4 runs (172 atoms): 440 to 732 s each on 16 vCPUs (AMD EPYC, Intel Xeon)."]}